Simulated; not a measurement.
{"formula": "SrSb2O6", "space_group": "P-31m", "property": "vacancy", "of": {"defect": "Sr vacancy", "charge": 0}, "method": {"name": "r²SCAN supercell, relaxed in a fixed cell", "program": "dft", "known_error": "In 25 pure metals the vacancy's energy was 0.3 eV from the measured one on average and up to 1.1 eV off, and five vacancies other than O's in compounds with a gap were 0.2 to 1.1 eV too low; no alloy or metallic compound was checked, and of magnetic compounds only two oxides, whose O vacancies were 0.3 and 0.9 eV too high."}, "notes": ["It is in a supercell of 72 atoms that repeats every 10.6 Å.", "In the compound the chemical potential of Sr is at most its element's, and wherever it is lower, the vacancy costs less by as much.", "Only the neutral defect was calculated, though in a crystal with a gap a charged one may cost less.", "The values leave out spin–orbit coupling.", "The remaining notes are on the crystal's structure and ground state.", "The gap in r²SCAN is typically 20 to 30% too narrow, by our tests."], "caution": "Some of these results are doubtful; see the notes after them.", "values": {"formation_energy_with_its_atom_put_in_its_element_eV": 13.21, "the_same_with_no_atom_moved_eV": 13.37, "element_as": "fcc Sr (space group Fm-3m, ferromagnetic in r²SCAN, unlike the real metal; the moments lower that metal by about 8 meV per Sr atom)", "change_of_net_moment_muB": 2.0}, "structure": {"cell": {"a": 5.291, "c": 5.397}, "sites": [["Sr", "1a", 0, 0, 0], ["Sb", "2d", "1/3", "2/3", 0.5], ["O", "6k", 0.3771, 0, 0.2951]], "relaxed_in": "r²SCAN", "starting_structure": "a measured one from the Crystallography Open Database"}, "ground_state": {"method": "r²SCAN", "program": "dft", "energy_above_hull_meV_per_atom": 0, "magnetic_order": "none"}, "notes_on_the_results": {"notes": ["Relaxing moves the nearest atoms: 6 O by 0.05 Å outwards.", "The crystal's gap in r²SCAN is 3.73 eV, and the vacancy leaves 2.0 empty states about 0.1 eV above the valence band. Its filled levels lie up to about 0.1 eV above the valence band.", "Many real oxides, nitrides and halides trap a hole on one or two anions beside a cation's vacancy, and a functional without exact exchange tends to spread it. So such a vacancy's empty levels may lie much deeper in the gap, and nothing here shows that it is a shallow acceptor.", "A learned potential (PET-OMat) gave DFT its first guess, and found no other low minimum by pushing the atoms around this vacancy. Two further starting structures for DFT had a new bond between two of the vacancy's anions. Those gave no clearly lower form. Also relaxed: the same site from a starting structure with bonded anions, 0.70 eV higher (its largest move is O's 1.02 Å, its shortest new contact is O–O at 1.48 Å and its highest filled level lies about 0.6 eV above the valence band)."]}, "run_times": {"this_property": ["The learned potential PET-OMat, relaxations of a supercell with a vacancy (71 atoms, 1 defect position): 74 s on 16 vCPUs (AMD EPYC).", "r²SCAN relaxation in a fixed cell, 6 runs (2×2×2 k-mesh): from 26 s (71 atoms, 5 steps) to 2.0 min (71 atoms, spin-polarised, 8 steps) on 16 vCPUs (AMD EPYC), summing to 6.1 min.", "r²SCAN single point, 12 runs (71 atoms, spin-polarised): from 22 s to 68 s (both of those: 2×2×2 k-mesh) on 16 vCPUs (AMD EPYC), summing to 7.8 min.", "r²SCAN single point (9 atoms, 6×6×6 k-mesh): 8 s on 4 vCPUs (AMD EPYC).", "Together these used 4.0 vCPU-hours.", "Its runs, timed or not, include those on the perfect crystal, but not any shared ones behind its element's energy."]}}